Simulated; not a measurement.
{"formula": "Nb2Mn3Fe", "space_group": "C2", "property": "Bader charges", "method": {"name": "r²SCAN, with Bader's analysis of the density", "program": "our DFT code", "known_error": "In our tests on over 100 crystals, our DFT code's and VASP's mean charges of an element differed by 0.01 e in the median, and by about 0.3 e at most, in perchlorates, where our DFT code's match a calculation with all the electrons."}, "notes": ["A Bader charge is not an oxidation state: in a salt it's usually smaller, and in an alloy it also counts how the atoms share the space.", "Our own script averages the atoms' charges, and gives any maximum of the density on a bond between two like atoms of a non-metal or metalloid to those atoms.", "Electrons between the atoms, as in an electride, count as an atom's unless the density has a maximum there.", "The remaining notes are on the crystal's structure and ground state.", "r²SCAN puts the magnetic metals Cr, Fe and Co too low in energy beside many of their compounds, so one that has been made can seem unstable, most of all where that element is among its competing phases.", "A non-collinear magnetic order, of which none was calculated, may be lower.", "r²SCAN can give a metal moments that are too large, or that the real one lacks, and can choose the wrong order."], "structure": {"cell": {"a": 8.569, "b": 4.903, "c": 4.966, "beta": 125.12}, "sites": [["Nb", "4c", 0.1272, 0, 0.8774], ["Mn", "2a", 0, 0.5184, 0], ["Mn", "4c", 0.2444, 0.2894, 0.4946], ["Fe", "2b", 0, 0.5307, 0.5]], "relaxed_in": "r²SCAN", "starting_structure": "a calculated one from the Alexandria database"}, "values": {"mean_charges_e": {"Nb": 0.72, "Mn": -0.27, "Fe": -0.63}, "mean_basin_volumes_Å3": {"Nb": 15.8, "Mn": 13.3, "Fe": 13.9}}, "ground_state": {"method": "r²SCAN", "program": "our DFT code", "energy_above_hull_meV_per_atom": 44, "magnetic_order": "antiferromagnetic"}, "notes_on_the_results": {"notes": ["The remaining notes are on the crystal's structure and ground state.", "The crystal's relaxation began in space group R-3m with 6 atoms in the primitive cell, and didn't keep that symmetry.", "Another structure of this formula, one from OQMD in space group P6_3/mmc, lies 10 meV per atom below the crystal.", "Against the structure on which the magnetic orders were first compared, the lowest one's relaxation shifts atoms by up to 0.11 Å."]}, "run_times": {"this_property": ["Our DFT code, r²SCAN single point with Bader charges (12 atoms, 500 k-points, spin-polarised): 95 s on 16 vCPUs (AMD EPYC)."]}}